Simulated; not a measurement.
{"material": "CaTiO₃/AgSbO₃ on CaTiO₃(001)", "family": "junctions of perovskite oxides", "design": {"substrate": "CaTiO3", "face": "001", "first": "CaTiO3", "second": "AgSbO3"}, "junction": "CaTiO₃/AgSbO₃ on CaTiO₃(001)", "structure": "perovskite", "substrate": "CaTiO₃", "face": "(001)", "method": {"program": "dft", "version": "0.2.0 for most permittivities and relaxations of superlattices", "settings": "PAW at 520 eV. Each layer is relaxed in r²SCAN as a strained bulk crystal. Its band edges are those of a dielectric-dependent hybrid, which is PBE0 with its share of exact exchange set once to the inverse of the layer's electronic permittivity in r²SCAN. r²SCAN adds the shifts from a finer k-mesh and from spin–orbit coupling. The potentials at the atoms of an r²SCAN superlattice line up the two layers, whose middles are held while the interfaces relax, and the barriers are the mean of its two interfaces'."}, "check_against_measurements": {"summary": "The barrier for holes was compared with five measured junctions (Schafranek et al., 2011; Treske et al., 2015; Baniecki et al., 2017; Kim et al., 2019; Hoffmann et al., 2026), which are too few for a verdict. Two of the five are photoemission values that their authors think 0.3 and 0.4 eV too small, and two more junctions were left out since laboratories disagree. Its mean error was 0.58 eV in a value, more than the measured values' mean size of 0.34 eV, and 0.43 eV in a change between two junctions, which beats predicting no change (0.73 eV) only through one of the five. Two barriers calculated as 1.1 eV were measured as 0.16 and 0.30 eV, and one calculated as −0.54 eV as 0.15 eV. HSE06, which hadn't been chosen beforehand, did better on the same five, with 0.37 eV in a value and 0.16 eV in a change. The barrier for electrons did worse than predicting no change, with a mean error of 1.2 eV on six junctions, whose values were derived from valence offsets and gaps, or from tunnelling fits that their authors call underestimates (Kim et al., 2017 and 2019; Cho et al., 2021). Alloys and the gaps are unchecked.", "properties": {"barrier for holes": {"bar": "missed, with too few cases, an error in a change of 0.43 eV, against a bar of 0.35 and 0.73 for predicting no change, and an error in a value of 0.58 eV, against a bar of 0.17", "least_change_taken_as_resolved": "0.75 eV"}}, "failed": {"barrier for electrons": "an error in a change of 0.83 eV, against a bar of 0.13 and 0.27 for predicting no change"}}, "warnings": "An alloy is one small ordered cell, the interfaces are undoped, and the atoms don't vibrate. Whether a layer could be grown, or would relax its strain, separate or take another structure, is untested. Each bulk layer keeps a centre of inversion, so a ferroelectric is calculated unpolarised. The superlattice's free planes can polarise. In five junctions with a titanate, barring their moves in the plane changed the r²SCAN line-up by up to 0.05 eV. Relaxed in the DFT code's r²SCAN, eleven alloys' lattice constants lay from 0.1% below to 0.8% above the interpolated ones, so an alloy's strains can be out by that much. Two B cations in equal amounts are in rock-salt order, whose gap may be far from a random alloy's. The layers share an AO plane at one interface and a BO₂ plane at the other, and the barriers are the mean of the two. Those planes leave no charge even where the cations' valences differ, so any electron gas is left out.", "definitions": "The barrier for electrons is the second layer's conduction edge less the first's, and that for holes is the first's valence edge less the second's. Of the four methods, the last is the result, and the only one that the check against measurements speaks of. The substrate only sets the lattice in the plane. Strain is positive under tension, against a lattice that in an alloy is interpolated linearly between calculated ones.", "barriers_from_the_first_layer_into_the_second_eV": {"r²SCAN": {"electrons": -1.799, "holes": -0.729}, "HSE06": {"electrons": -2.265, "holes": -0.461}, "dielectric-dependent hybrid": {"electrons": -2.18, "holes": -0.514}, "that hybrid with spin–orbit coupling": {"electrons": -2.171, "holes": -0.559}}, "calculated_alignment": "straddling (type I)", "layers": [{"material": "CaTiO₃", "is_an_ordered_model_of_an_alloy": false, "strains_along_the_cell_vectors_in_the_plane_percent": [0.0, 0.0], "principal_strains_in_the_plane_percent": [0.0, 0.0], "strain_along_the_growth_percent": -0.14, "mean_bonds_A": {"Ti–O": 1.956}, "mean_B_O_B_angles_degrees": {"in the plane": 154.7, "across the plane": 154.8}, "electronic_permittivity_r2scan": 5.64, "share_of_exact_exchange": 0.177, "orbitals_of_the_edges_r2scan": {"valence": {"O 2p": 0.993}, "conduction": {"O 2p": 0.027, "Ti 3d": 0.972}}, "gap_eV": {"r²SCAN": 2.771, "HSE06": 3.871, "dielectric-dependent hybrid": 3.925, "that hybrid with spin–orbit coupling": 3.919}, "structure_before_relaxing_A": {"symbols": ["O", "O", "O", "O", "O", "O", "O", "O", "O", "O", "O", "O", "Ti", "Ti", "Ti", "Ti", "Ca", "Ca", "Ca", "Ca"], "cell": [[5.401, 0.0, 0.0], [0.0, 5.401, 0.0], [0.0, 0.0, 7.638]], "positions": [[1.215225, 1.485275, -0.190954], [3.915725, 1.215225, 0.190954], [1.485275, 4.185775, -0.190954], [4.185775, 3.915725, 0.190954], [0.270044, 0.0, 1.9095], [2.430456, 2.7005, 1.9095], [1.215225, 1.485275, 4.009954], [3.915725, 1.215225, 3.628046], [1.485275, 4.185775, 4.009954], [4.185775, 3.915725, 3.628046], [-0.270044, 0.0, 5.7285], [2.970544, 2.7005, 5.7285], [0.0, 0.0, 0.0], [2.7005, 2.7005, 0.0], [0.0, 0.0, 3.819], [2.7005, 2.7005, 3.819], [2.7005, 0.0, 1.9095], [0.0, 2.7005, 1.9095], [2.7005, 0.0, 5.7285], [0.0, 2.7005, 5.7285]]}, "structure_after_relaxing_A": {"symbols": ["O", "O", "O", "O", "O", "O", "O", "O", "O", "O", "O", "O", "Ti", "Ti", "Ti", "Ti", "Ca", "Ca", "Ca", "Ca"], "cell": [[5.401, 0.0, 0.0], [0.0, 5.401, 0.0], [0.0, 0.0, 7.627405]], "positions": [[1.137895, 1.562641, 7.32156], [3.838395, 1.137859, 0.305845], [1.562605, 4.263141, 7.32156], [4.263105, 3.838359, 0.305845], [0.414265, 0.096946, 1.906851], [2.286235, 2.797446, 1.906851], [1.137895, 1.562641, 4.119547], [3.838395, 1.137859, 3.507858], [1.562605, 4.263141, 4.119547], [4.263105, 3.838359, 3.507858], [4.986735, -0.096946, 5.720554], [3.114765, 2.603554, 5.720554], [0.0, -0.0, -0.0], [2.7005, 2.7005, -0.0], [0.0, 0.0, 3.813702], [2.7005, 2.7005, 3.813702], [2.738738, -0.205912, 1.906851], [-0.038238, 2.494588, 1.906851], [2.662262, 0.205912, 5.720554], [0.038238, 2.906412, 5.720554]]}}, {"material": "AgSbO₃", "is_an_ordered_model_of_an_alloy": false, "strains_along_the_cell_vectors_in_the_plane_percent": [-2.17, -2.17], "principal_strains_in_the_plane_percent": [-2.17, -2.17], "strain_along_the_growth_percent": 1.75, "mean_bonds_A": {"Sb–O": 1.983}, "mean_B_O_B_angles_degrees": {"in the plane": 151.8, "across the plane": 161.3}, "electronic_permittivity_r2scan": 5.61, "share_of_exact_exchange": 0.178, "orbitals_of_the_edges_r2scan": {"valence": {"O 2p": 0.39, "Ag 4d": 0.603}, "conduction": {"O 2s": 0.197, "O 2p": 0.324, "Sb 5s": 0.237, "Ag 5s": 0.158, "Ag 4d": 0.082}}, "gap_eV": {"r²SCAN": 0.244, "HSE06": 1.146, "dielectric-dependent hybrid": 1.23, "that hybrid with spin–orbit coupling": 1.189}, "structure_before_relaxing_A": {"symbols": ["O", "O", "O", "O", "O", "O", "O", "O", "O", "O", "O", "O", "Sb", "Sb", "Sb", "Sb", "Ag", "Ag", "Ag", "Ag"], "cell": [[5.401, 0.0, 0.0], [0.0, 5.401, 0.0], [0.0, 0.0, 7.91163]], "positions": [[1.215225, 1.485275, -0.197788], [3.915725, 1.215225, 0.197788], [1.485275, 4.185775, -0.197788], [4.185775, 3.915725, 0.197788], [0.270054, 0.0, 1.977907], [2.430446, 2.7005, 1.977907], [1.485275, 1.215225, 4.153602], [4.185775, 1.485275, 3.758027], [1.215225, 3.915725, 4.153602], [3.915725, 4.185775, 3.758027], [-0.270054, 0.0, 5.933722], [2.970554, 2.7005, 5.933722], [0.0, 0.0, 0.0], [2.7005, 2.7005, 0.0], [0.0, 0.0, 3.955815], [2.7005, 2.7005, 3.955815], [2.7005, 0.0, 1.977907], [0.0, 2.7005, 1.977907], [2.7005, 0.0, 5.933722], [0.0, 2.7005, 5.933722]]}, "structure_after_relaxing_A": {"symbols": ["O", "O", "O", "O", "O", "O", "O", "O", "O", "O", "O", "O", "Sb", "Sb", "Sb", "Sb", "Ag", "Ag", "Ag", "Ag"], "cell": [[5.401, 0.0, 0.0], [0.0, 5.401, 0.0], [0.0, 0.038452, 7.94468]], "positions": [[1.053866, 1.685521, 7.712253], [3.754366, 1.053431, 0.232427], [1.646634, 4.386021, 7.712253], [4.347134, 3.753931, 0.232427], [0.326245, 0.009613, 1.98617], [2.374255, 2.710113, 1.98617], [1.646634, 1.072657, 4.204767], [4.347134, 1.666295, 3.739913], [1.053866, 3.773157, 4.204767], [3.754366, 4.366795, 3.739913], [5.074755, 0.028839, 5.95851], [3.026745, 2.729339, 5.95851], [0.0, 0.0, -0.0], [2.7005, 2.7005, 0.0], [0.0, 0.019226, 3.97234], [2.7005, 2.719726, 3.97234], [2.686132, 0.009613, 1.98617], [0.014368, 2.710113, 1.98617], [2.714868, 0.028839, 5.95851], [-0.014368, 2.729339, 5.95851]]}}], "superlattice": {"thicknesses_A": {"AgSbO₃": 21.8, "CaTiO₃": 24.8}, "atoms_held": [1, 3, 6, 8, 11, 14, 17, 20, 23, 26, 29, 31, 34, 36, 39, 42, 45, 48, 51, 53, 56, 59, 63, 66, 70, 73, 76, 79, 82, 85, 89, 92, 95, 98, 102, 105, 108, 111, 115, 118], "structure_before_relaxing_A": {"symbols": ["O", "O", "O", "O", "O", "O", "O", "O", "O", "O", "O", "O", "O", "O", "O", "O", "O", "O", "O", "O", "O", "O", "O", "O", "O", "O", "O", "O", "O", "O", "O", "O", "O", "Sb", "Sb", "Sb", "Sb", "Sb", "Sb", "Sb", "Sb", "Sb", "Sb", "Sb", "Ag", "Ag", "Ag", "Ag", "Ag", "Ag", "Ag", "Ag", "Ag", "Ag", "Ag", "O", "O", "O", "O", "O", "O", "O", "O", "O", "O", "O", "O", "O", "O", "O", "O", "O", "O", "O", "O", "O", "O", "O", "O", "O", "O", "O", "O", "O", "O", "O", "O", "O", "O", "O", "O", "O", "O", "O", "Ti", "Ti", "Ti", "Ti", "Ti", "Ti", "Ti", "Ti", "Ti", "Ti", "Ti", "Ti", "Ti", "Ca", "Ca", "Ca", "Ca", "Ca", "Ca", "Ca", "Ca", "Ca", "Ca", "Ca", "Ca", "Ca"], "cell": [[5.401, 0.0, 0.0], [0.0, 5.401, 0.0], [0.0, 0.105743, 46.636936]], "positions": [[1.053866, 1.752812, 46.404509], [1.053866, 1.685521, 7.712253], [1.053866, 1.723973, 15.656933], [3.754366, 1.091883, 8.177107], [3.754366, 1.130335, 16.121787], [1.646634, 4.453312, 46.404509], [1.646634, 4.386021, 7.712253], [1.646634, 4.424473, 15.656933], [4.347134, 3.792383, 8.177107], [4.347134, 3.830835, 16.121787], [0.326245, 0.009613, 1.98617], [0.326245, 0.048065, 9.93085], [0.326245, 0.086517, 17.87553], [2.374255, 2.710113, 1.98617], [2.374255, 2.748565, 9.93085], [2.374255, 2.787017, 17.87553], [1.646634, 1.072657, 4.204767], [1.646634, 1.111109, 12.149447], [1.646634, 1.149561, 20.094127], [4.347134, 1.666295, 3.739913], [4.347134, 1.704747, 11.684593], [4.347134, 1.743199, 19.629273], [1.053866, 3.773157, 4.204767], [1.053866, 3.811609, 12.149447], [1.053866, 3.850061, 20.094127], [3.754366, 4.366795, 3.739913], [3.754366, 4.405247, 11.684593], [3.754366, 4.443699, 19.629273], [5.074755, 0.028839, 5.95851], [5.074755, 0.067291, 13.90319], [3.026745, 2.729339, 5.95851], [3.026745, 2.767791, 13.90319], [3.026745, 2.806243, 21.84787], [-0.0, -0.0, 0.0], [-0.0, 0.038452, 7.94468], [-0.0, 0.076904, 15.88936], [2.7005, 2.738952, 7.94468], [2.7005, 2.777404, 15.88936], [-0.0, 0.019226, 3.97234], [-0.0, 0.057678, 11.91702], [-0.0, 0.09613, 19.8617], [2.7005, 2.719726, 3.97234], [2.7005, 2.758178, 11.91702], [2.7005, 2.79663, 19.8617], [2.686132, 0.009613, 1.98617], [2.686132, 0.048065, 9.93085], [2.686132, 0.086517, 17.87553], [0.014368, 2.710113, 1.98617], [0.014368, 2.748565, 9.93085], [0.014368, 2.787017, 17.87553], [2.714868, 0.028839, 5.95851], [2.714868, 0.067291, 13.90319], [5.386632, 2.729339, 5.95851], [5.386632, 2.767791, 13.90319], [5.386632, 2.806243, 21.84787], [1.137895, 1.668384, 23.448876], [1.137895, 1.668384, 31.076281], [1.137895, 1.668384, 38.703686], [3.838395, 1.243602, 24.060566], [3.838395, 1.243602, 31.687971], [3.838395, 1.243602, 39.315376], [3.838395, 1.137859, 0.305845], [1.562605, 4.368884, 23.448876], [1.562605, 4.368884, 31.076281], [1.562605, 4.368884, 38.703686], [4.263105, 3.944102, 24.060566], [4.263105, 3.944102, 31.687971], [4.263105, 3.944102, 39.315376], [4.263105, 3.838359, 0.305845], [0.414265, 0.202689, 25.661572], [0.414265, 0.202689, 33.288977], [0.414265, 0.202689, 40.916382], [2.286235, 2.903189, 25.661572], [2.286235, 2.903189, 33.288977], [2.286235, 2.903189, 40.916382], [1.137895, 1.668384, 27.874268], [1.137895, 1.668384, 35.501673], [1.137895, 1.668384, 43.129078], [3.838395, 1.243602, 27.262579], [3.838395, 1.243602, 34.889984], [3.838395, 1.243602, 42.517389], [1.562605, 4.368884, 27.874268], [1.562605, 4.368884, 35.501673], [1.562605, 4.368884, 43.129078], [4.263105, 3.944102, 27.262579], [4.263105, 3.944102, 34.889984], [4.263105, 3.944102, 42.517389], [4.986735, 5.409797, 21.84787], [4.986735, 5.409797, 29.475275], [4.986735, 5.409797, 37.10268], [4.986735, 5.409797, 44.730085], [3.114765, 2.709297, 29.475275], [3.114765, 2.709297, 37.10268], [3.114765, 2.709297, 44.730085], [-0.0, 0.105743, 23.754721], [-0.0, 0.105743, 31.382126], [-0.0, 0.105743, 39.009531], [2.7005, 2.806243, 23.754721], [2.7005, 2.806243, 31.382126], [2.7005, 2.806243, 39.009531], [2.7005, 2.7005, 0.0], [-0.0, 0.105743, 27.568423], [-0.0, 0.105743, 35.195828], [-0.0, 0.105743, 42.823233], [2.7005, 2.806243, 27.568423], [2.7005, 2.806243, 35.195828], [2.7005, 2.806243, 42.823233], [2.738738, 5.300831, 25.661572], [2.738738, 5.300831, 33.288977], [2.738738, 5.300831, 40.916382], [5.362762, 2.600331, 25.661572], [5.362762, 2.600331, 33.288977], [5.362762, 2.600331, 40.916382], [2.662262, 0.311655, 21.84787], [2.662262, 0.311655, 29.475275], [2.662262, 0.311655, 37.10268], [2.662262, 0.311655, 44.730085], [0.038238, 3.012155, 29.475275], [0.038238, 3.012155, 37.10268], [0.038238, 3.012155, 44.730085]]}, "structure_after_relaxing_A": {"symbols": ["O", "O", "O", "O", "O", "O", "O", "O", "O", "O", "O", "O", "O", "O", "O", "O", "O", "O", "O", "O", "O", "O", "O", "O", "O", "O", "O", "O", "O", "O", "O", "O", "O", "Sb", "Sb", "Sb", "Sb", "Sb", "Sb", "Sb", "Sb", "Sb", "Sb", "Sb", "Ag", "Ag", "Ag", "Ag", "Ag", "Ag", "Ag", "Ag", "Ag", "Ag", "Ag", "O", "O", "O", "O", "O", "O", "O", "O", "O", "O", "O", "O", "O", "O", "O", "O", "O", "O", "O", "O", "O", "O", "O", "O", "O", "O", "O", "O", "O", "O", "O", "O", "O", "O", "O", "O", "O", "O", "O", "Ti", "Ti", "Ti", "Ti", "Ti", "Ti", "Ti", "Ti", "Ti", "Ti", "Ti", "Ti", "Ti", "Ca", "Ca", "Ca", "Ca", "Ca", "Ca", "Ca", "Ca", "Ca", "Ca", "Ca", "Ca", "Ca"], "cell": [[5.401, 0.0, 0.0], [0.0, 5.401, 0.0], [0.0, 0.105743, 46.636936]], "positions": [[1.156901, 1.624242, 46.276341], [1.053866, 1.685521, 7.712253], [1.053597, 1.728963, 15.669616], [3.754366, 1.091883, 8.177107], [3.759812, 1.141004, 16.136625], [1.545274, 4.315818, 46.290429], [1.646634, 4.386021, 7.712253], [1.644311, 4.427048, 15.642981], [4.347134, 3.792383, 8.177107], [4.344879, 3.83794, 16.109184], [0.365481, -0.001922, 2.00835], [0.326245, 0.048065, 9.93085], [0.337561, 0.042532, 17.873772], [2.391576, 2.718783, 2.002578], [2.374255, 2.748565, 9.93085], [2.364641, 2.831418, 17.870971], [1.64638, 1.075922, 4.214782], [1.646634, 1.111109, 12.149447], [1.665651, 1.151019, 20.117425], [4.35008, 1.665949, 3.719368], [4.347134, 1.704747, 11.684593], [4.354565, 1.758929, 19.55508], [1.054429, 3.779284, 4.21914], [1.053866, 3.811609, 12.149447], [1.102094, 3.906374, 20.183136], [3.761465, 4.369088, 3.728477], [3.754366, 4.405247, 11.684593], [3.708124, 4.505957, 19.707397], [5.066958, 0.034854, 5.965117], [5.074755, 0.067291, 13.90319], [3.033829, 2.73103, 5.958417], [3.026745, 2.767791, 13.90319], [3.031203, 2.795612, 21.782622], [0.0022, -0.00089, 0.055372], [0.0, 0.038452, 7.94468], [0.000743, 0.080718, 15.885769], [2.7005, 2.738952, 7.94468], [2.701409, 2.783823, 15.883512], [0.002102, 0.022381, 3.987414], [0.0, 0.057678, 11.91702], [0.001981, 0.111542, 19.850438], [2.699583, 2.722583, 3.971941], [2.7005, 2.758178, 11.91702], [2.709851, 2.806003, 19.843541], [2.710134, 0.000419, 1.93775], [2.686132, 0.048065, 9.93085], [2.692792, 0.094912, 17.874897], [0.036452, 2.696072, 1.934964], [0.014368, 2.748565, 9.93085], [0.024933, 2.814839, 17.870313], [2.713562, 0.025854, 5.956297], [2.714868, 0.067291, 13.90319], [5.386558, 2.725948, 5.955823], [5.386632, 2.767791, 13.90319], [5.382858, 2.810494, 21.961571], [1.186132, 1.645389, 23.546749], [1.137895, 1.668384, 31.076281], [1.134469, 1.667751, 38.707481], [3.845129, 1.262629, 24.029496], [3.838395, 1.243602, 31.687971], [3.84042, 1.237178, 39.312655], [3.769117, 1.057804, 0.191194], [1.601222, 4.412348, 23.584416], [1.562605, 4.368884, 31.076281], [1.563487, 4.371301, 38.705839], [4.23111, 4.0103, 24.083609], [4.263105, 3.944102, 31.687971], [4.26955, 3.942073, 39.311638], [4.31653, 3.748636, 0.199991], [0.389572, 0.2054, 25.670366], [0.414265, 0.202689, 33.288977], [0.410443, 0.197496, 40.918911], [2.305119, 2.879281, 25.671716], [2.286235, 2.903189, 33.288977], [2.300752, 2.899936, 40.910774], [1.137121, 1.659677, 27.880997], [1.137895, 1.668384, 35.501673], [1.135399, 1.661561, 43.106324], [3.833236, 1.22602, 27.27784], [3.838395, 1.243602, 34.889984], [3.840188, 1.229349, 42.535787], [1.569139, 4.362536, 27.871007], [1.562605, 4.368884, 35.501673], [1.570685, 4.370469, 43.104965], [4.275699, 3.923962, 27.27139], [4.263105, 3.944102, 34.889984], [4.277826, 3.929969, 42.527496], [5.066929, 5.550211, 21.785562], [4.985952, 5.403535, 29.47986], [4.986735, 5.409797, 37.10268], [4.991806, 5.392928, 44.737547], [3.114812, 2.706303, 29.480255], [3.114765, 2.709297, 37.10268], [3.076159, 2.719772, 44.735437], [0.02854, 0.003033, 23.780705], [0.0, 0.105743, 31.382126], [-0.001888, 0.108486, 38.989558], [2.662839, 2.716694, 23.772985], [2.7005, 2.806243, 31.382126], [2.703829, 2.80778, 39.021361], [2.723472, 2.718611, 0.109289], [-0.012097, 0.102845, 27.576098], [0.0, 0.105743, 35.195828], [0.017077, 0.114381, 42.788056], [2.697983, 2.804668, 27.576353], [2.7005, 2.806243, 35.195828], [2.717049, 2.819256, 42.85812], [2.733219, 5.287667, 25.657088], [2.738738, 5.300831, 33.288977], [2.742374, 5.299653, 40.91494], [5.355095, 2.579625, 25.641835], [5.362762, 2.600331, 33.288977], [5.376743, 2.606605, 40.907981], [2.741842, 0.106957, 21.968111], [2.658495, 0.310952, 29.472462], [2.662262, 0.311655, 37.10268], [2.664708, 0.328611, 44.70431], [0.037714, 3.00918, 29.471792], [0.038238, 3.012155, 37.10268], [0.02995, 2.993769, 44.692269]]}}, "run_times": ["r²SCAN relaxation of a strained layer in the DFT code, 4 runs (20 atoms): 37 to 56 s each on 16 vCPUs (Intel Xeon).", "r²SCAN bands and permittivity of a strained layer in the DFT code, 2 runs (20 atoms): 62 to 185 s each on 16 vCPUs (AMD EPYC, Intel Xeon).", "r²SCAN, HSE06, dielectric-dependent hybrid and spin–orbit levels of a strained layer in the DFT code, 2 runs (20 atoms): 150 to 162 s each on 16 vCPUs (Intel Xeon).", "r²SCAN relaxation of the superlattice (120 atoms): 288 s on 16 vCPUs (Intel Xeon)."]}